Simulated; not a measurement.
{"formula": "La4Zn", "space_group": "I4/mmm", "property": "plasma frequency and Fermi velocity", "method": {"name": "r²SCAN", "program": "The DFT code and BoltzTraP2 26.3.1", "known_error": "In our tests on 28 metals, its plasma frequencies missed the measured ones by 13% in the median and were mostly too high, most of all in the magnets Fe and FeSn, at 1.7 and 2.6 times the measured."}, "notes": ["BoltzTraP2 interpolated the bands from 302 irreducible k-points. The sums over the Fermi surface are at 300 K, without spin–orbit coupling. The plasma frequency is Drude's, unscreened. All electrons are taken to have one mean free path λ, which isn't calculated. Correlations that make electrons heavier are left out.", "These are the figures of the magnetic order that is given, and can change much with that order.", "The remaining notes are on the crystal's structure and ground state.", "r²SCAN can give a metal moments that are too large, or that the real one lacks, and can choose the wrong order."], "structure": {"cell": {"a": 3.829, "c": 23.003}, "sites": [["La", "4e", 0, 0, 0.1936], ["La", "4e", 0, 0, 0.4231], ["Zn", "2a", 0, 0, 0]], "relaxed_in": "r²SCAN", "starting_structure": "a calculated one from the Alexandria database"}, "values": {"plasma_frequency_eV": 3.63, "rms_fermi_velocity_1e5_m_per_s": 4.39, "resistivity_times_mean_free_path_1e-16_ohm_m2": 17.3, "lowest_plasma_frequency_eV": 2.33, "highest_plasma_frequency_eV": 4.13, "resistivity_times_mean_free_path_along_best_axis_1e-16_ohm_m2": 13.5, "resistivity_times_mean_free_path_along_worst_axis_1e-16_ohm_m2": 39.9, "spin_polarisation_of_current_percent": -4}, "ground_state": {"method": "r²SCAN", "program": "dft", "energy_above_hull_meV_per_atom": 0, "magnetic_order": "ferromagnetic"}, "notes_on_the_results": {"notes": ["The plasma frequency is 4.13 eV in the ab plane and 2.33 along c, with a root mean square of 3.63.", "The resistivity times λ is 13.5 × 10⁻¹⁶ Ω m² in the ab plane and 39.9 along c, with a harmonic mean of 17.3.", "The mean plasma frequency is 2.52 eV for the majority spin and 2.61 eV for the minority spin, which add in squares. In these sums the two spins have 0.50 and 0.38 states per eV and atom, with root-mean-square velocities of 4.03 and 4.83 × 10⁵ m/s. With one relaxation time, the current's spin polarisation is 4%, in favour of the minority spin."]}, "run_times": {"this_property": ["r²SCAN single point with band energies, 5 runs (5 atoms, 675 k-points, spin-polarised): from 15 s to 27 s (both of those: bands at 320 k-points) on 16 vCPUs (AMD EPYC), summing to 1.8 min.", "BoltzTraP2, band interpolation and Boltzmann transport, 3 runs (5 atoms, 10 bands): from 5 s (65 irreducible k-points) to 5 s (302 irreducible k-points) on 4 vCPUs (Intel Xeon), summing to 15 s.", "Together these used 29 vCPU-minutes."]}}